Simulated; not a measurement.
{"formula": "Ba2VN3", "space_group": "Cmce", "property": "point defect", "of": {"defect": "La on Ba's site", "site": ["Ba", "8f", 0, 0.1411, 0.5775]}, "method": {"name": "r²SCAN supercell at one k-point, searched from several starting structures in PBEsol, corrected for its size, and set against HSE06's band edges", "program": "VASP 6.6.1, with our DFT code for the band edges and the permittivity, and pydefect 0.10.1 for the correction"}, "notes": ["Charges from +1 to −1 were calculated, in a supercell of 72 atoms whose images lie 10.6 Å apart. There, at one mean-value k-point, away from Γ, VASP relaxed eleven defect structures with PBEsol, and then, with r²SCAN, the best at each charge that the defect held. A relaxation stops, often at its first step in the second functional, once it is predicted to gain under 4 meV more in the first or 8 meV in the second, and that gain is counted. One that runs out of steps may have up to 50 meV left. The size correction (after Kumagai and Oba) uses a static permittivity of 18 to 26 by axis. Of two sites it is on the one that is lowest at a charge of +1, by 0.60 eV in PBEsol. Its other charges were started only there, and on another site its levels may differ.", "The remaining notes are on the crystal's structure and ground state.", "The gap in r²SCAN is typically 20 to 30% too narrow, by our tests."], "caution": "Some of these results are doubtful; see the notes after them.", "structure": {"cell": {"a": 5.885, "b": 11.576, "c": 12.998}, "sites": [["Ba", "8f", 0, 0.0558, 0.1456], ["Ba", "8f", 0, 0.1411, 0.5775], ["V", "8f", 0, 0.245, 0.3321], ["N", "8e", 0.25, 0.277, 0.25], ["N", "8f", 0, 0.0961, 0.3658], ["N", "8f", 0, 0.1665, 0.9426]], "relaxed_in": "r²SCAN", "starting_structure": "a calculated one from the Materials Project"}, "values": {"host_band_gap_eV": 2.4, "stable_charges": [1, 0], "further_charges_may_be_stable": true, "transition_levels": [{"charges": "+1/0", "above_valence_band_eV": 2.38, "below_conduction_band_eV": 0.02, "kind": "shallow donor"}], "formation_energy_with_fermi_level_at_valence_band_top_eV": {"+1": -2.39, "0": -0.01}, "formation_energy_with_fermi_level_in_mid_gap_eV": -1.19, "growth_for_these_energies": {"favours_the_defect": "most", "chemical_potentials_from_elements_at_0_K_eV": {"La": -0.63, "Ba": 0.0}, "in_equilibrium_with": ["solid La₂VN₃ (structure by analogy)"]}}, "ground_state": {"method": "r²SCAN", "program": "our DFT code", "energy_above_hull_meV_per_atom": 0, "magnetic_order": "none"}, "notes_on_the_results": {"notes": ["Aligned by the mean electrostatic potential, HSE06's valence-band top lies 0.40 eV below r²SCAN's, and its conduction-band bottom 0.26 eV above r²SCAN's, whose gap is 1.75 eV with the supercell's settings. Unless it is said below, a deep level stays put while those edges move, so its depth changes by that edge's shift.", "The level (+1/0) is shallow: no deeper state of its electron was found by a search that began in PBEsol, and a hydrogen-like model with a calculated band mass of 0.66 free-electron masses binds it by roughly 0.02 eV.", "At a charge of +1, it has 7 N at 2.58 to 2.83 Å and 1 V at 3.28 Å, where Ba had 7 N at 2.80 to 2.97 Å and 1 V at 3.41 Å.", "Where La has a partly filled d or f shell, its levels are less sure, since r²SCAN misplaces such a shell. At a charge of −1 the extra electrons spread widely from each of the search's usual starting structures that settled in PBEsol, whose conduction band lies too low. So four distorted starting structures were relaxed again at a k-point where that band lies 0.25 eV higher. None gave a settled structure with those electrons localised in the gap. A DX centre isn't ruled out.", "N₂ is taken as no richer than at 1000 K and 1 bar, and all else is at 0 K. With the Fermi level less than 2.39 eV above the valence-band top its energy is below zero, so it would form until it had pushed the Fermi level back. When neutral it costs about nothing, so it mixes freely with the host.", "Only the nearest neighbours are listed, so longer bonds may be left out. HSE06 often makes so wide a gap too narrow, by a few tenths of an eV or, in the widest, by over 2 eV, so levels may lie further from one edge or both than is given, and one just inside the true gap may be missed. The edges' error also passes into the formation energies of charged states, and of those with a shallow or localised carrier.", "The remaining notes are on the crystal's structure and ground state.", "Learned potentials relaxed some other structures of this formula and put them higher, and DFT didn't calculate them, so one may still be lower."], "on_the_method": {"known_error": "Twenty donors' levels were 0.15 eV from measured ones on average, but the seven deeper than 0.1 eV were 0.4 off and the worst 1.4; formation energies were 0.5 eV off for Schottky and Frenkel pairs, nearly all in halides, and a like calculation of neutral oxygen vacancies was 0.8 eV off."}}, "run_times": {"this_property": ["Our DFT code, r²SCAN single point (24 atoms, 24 k-points): 13 s on 4 vCPUs (AMD EPYC).", "Our DFT code, HSE06 single point with band energies (24 atoms, 24 k-points, bands at 1 k-point): 3.1 min on 16 vCPUs (AMD EPYC).", "Our DFT code, r²SCAN single point with band energies (24 atoms, 75 k-points, bands at 4 k-points): 8 s on 16 vCPUs (AMD EPYC).", "Our DFT code, r²SCAN DFPT Γ-point phonons, permittivity and Born charges with their ground state (24 atoms, 48 k-points, further k-points of its own for the field's response): 1.9 min on 16 vCPUs (AMD EPYC).", "pydefect, finite-size charge corrections, 13 runs: 2 to 3 s each on 4 vCPUs, summing to 28 s.", "Its runs, timed or not, include those on the perfect crystal, and any on an element, but not those behind its hull of competing phases."]}}